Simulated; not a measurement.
{"material": "amorphous Hf₆₁Lu₂₉Si₁₀ oxide", "family": "amorphous high-κ oxides", "design": {"base": "Hf", "second": "Si", "second_percent": 10, "third": "Lu", "third_percent": 29, "fourth": null, "fourth_percent": 0, "nitrogen": 0}, "nominal_atomic_percent": {"Hf": 21.37, "Lu": 10.16, "O": 64.97, "Si": 3.5}, "method": "One cell of this glass, which learned potentials quenched from the melt and DFT then relaxed. One cell's values scatter about the glass's. Springs kept the hot anions from pairing. So fast a quench leaves more disorder than a real glass has, and the composition may really crystallise or unmix. VASP then calculated the cells in r²SCAN+rVV10 at one k-point, without spin. A cell counts as relaxed if no force is over 0.15 eV/Å. A learned potential proposes how the ions follow a strain or a field, and directions in which it slides are pinned. That can leave one cell's modulus a fifth too high. The moduli are Voigt's averages, an upper bound. Neighbours are counted within 1.32 times the cation's usual distance to its three nearest anions, and their means are over the cations. The mean bond length averages each kind of bond's median. The formation energy is from the elements' crystals and molecules, whose runs had their own cutoff and k-meshes, with no correction. The electrons' responses are plain r²SCAN's. The spectrum is of independent electrons on a finer mesh, with the empty bands raised by HSE06's shift. Tauc's line is fitted where α is 30,000 to 200,000 per cm, and no gap is given where it ends well below the cells' lowest transitions. The index is at 633 nm, from ε∞ in a finite field, with that spectrum's dispersion.", "check_against_measurements": {"summary": "Against measurements on dense films and bulk glasses of oxides and oxynitrides, this method's mean error, and its root-mean-square error in a change, were: density 1% low and 5% (45 cases); Young's modulus 18% low and 21% (29 cases); index 1% high and 3% (34 cases); dielectric constant κ 3% low and 37% (76 cases); Tauc gap 13% low and 23% (31 cases, and 1 with no value). Over amorphous materials of all sorts, they were 1% high and 2% for 50 bond lengths, and 1% high and 13% for 53 coordination numbers. No formation energy or thermal conductivity was compared.", "properties": {"density": {"bar": "met", "least_change_taken_as_resolved": "12%"}, "Young's modulus": {"bar": "missed, with an error in a change of 21% (23% among films), against a bar of 11% and 64% for predicting no change", "least_change_taken_as_resolved": "26%"}, "refractive index": {"bar": "missed, with an error in a change of 4.1% among films, against a bar of 3.5% and 19% for predicting no change", "least_change_taken_as_resolved": "7%"}, "dielectric constant κ": {"bar": "missed, with an error in a change of 37% (45% among films), against a bar of 15% and 90% for predicting no change", "least_change_taken_as_resolved": "57%"}, "Tauc gap": {"bar": "missed, with an error in a change of 23%, against a bar of 9% and 39% for predicting no change", "least_change_taken_as_resolved": "26%"}, "mean bond length": {"bar": "missed, with an error in a change of 2.7% among films, against a bar of 2% and 22% for predicting no change", "least_change_taken_as_resolved": "4%"}, "mean coordination number": {"bar": "missed, with an error in a change of 13% (15% among films), against a bar of 10% and 69% for predicting no change", "least_change_taken_as_resolved": "17%"}}}, "atoms_in_the_cell": {"Hf": 22, "Lu": 10, "O": 65, "Si": 3}, "density_g_per_cm3": 8.983, "youngs_modulus_gpa": 150.481, "mean_coordination": 6.229, "mean_bond_length_angstrom": 2.138, "formation_energy_ev_per_atom": -3.681, "static_dielectric_constant": 16.371, "refractive_index": 2.027, "tauc_gap_ev": 5.567, "bulk_modulus_gpa": 129.71, "shear_modulus_gpa": 57.583, "electronic_dielectric_constant": 3.999, "hse06_gap_between_levels_at_gamma_ev": 5.617, "failures": [], "structure_from_the_learned_potential": {"cubic_cell_side_angstrom": 10.823, "positions_angstrom": {"Hf": [[3.383, 8.817, 3.24], [6.048, 9.52, 6.031], [9.87, 0.998, 10.019], [1.362, 0.472, 1.705], [4.367, 5.889, 4.163], [8.316, 9.013, 9.172], [0.719, 9.203, 9.187], [8.599, 0.555, 6.273], [6.931, 0.525, 0.352], [4.015, 1.625, 7.589], [6.389, 7.962, 1.549], [0.239, 9.673, 4.994], [3.299, 3.296, 2.642], [9.135, 4.289, 6.148], [6.221, 4.041, 1.186], [2.949, 5.294, 8.589], [7.154, 2.902, 8.586], [8.641, 7.492, 4.686], [9.679, 8.609, 1.596], [4.562, 9.562, 9.022], [4.013, 2.196, 10.533], [1.251, 6.522, 0.794]], "Lu": [[8.649, 5.761, 10.288], [1.182, 2.83, 5.238], [6.19, 3.21, 5.062], [0.157, 6.75, 7.051], [0.398, 3.465, 1.038], [2.923, 8.549, 6.553], [5.688, 0.481, 3.188], [6.508, 6.314, 7.009], [1.161, 6.116, 3.832], [9.235, 1.552, 3.177]], "O": [[0.969, 4.848, 8.273], [2.37, 6.603, 7.207], [0.802, 9.001, 6.939], [7.266, 4.259, 6.96], [0.858, 10.786, 10.532], [5.985, 6.112, 0.515], [4.58, 2.198, 3.844], [10.445, 6.95, 2.349], [5.82, 9.823, 1.486], [7.121, 7.051, 9.02], [10.35, 1.5, 1.279], [9.936, 10.345, 8.582], [1.563, 2.064, 3.222], [4.49, 10.506, 7.092], [4.977, 5.749, 8.712], [3.435, 3.243, 8.869], [4.909, 9.667, 4.362], [8.173, 1.979, 10.52], [9.265, 4.412, 8.457], [2.601, 1.984, 6.383], [5.016, 7.413, 2.889], [6.749, 7.712, 5.37], [0.177, 4.93, 5.416], [9.984, 7.734, 8.777], [0.17, 2.697, 9.676], [2.663, 8.911, 8.785], [7.63, 9.768, 7.339], [2.787, 4.505, 4.242], [7.4, 3.208, 2.876], [10.767, 10.031, 2.775], [4.224, 3.932, 0.733], [8.071, 5.185, 1.557], [3.011, 7.256, 4.742], [8.225, 7.818, 0.281], [4.979, 8.032, 10.334], [8.539, 1.583, 8.004], [8.455, 2.57, 5.221], [2.192, 9.669, 4.677], [0.362, 8.279, 0.187], [5.153, 4.563, 2.91], [10.607, 2.93, 6.967], [7.683, 0.54, 2.303], [5.526, 1.823, 1.218], [3.069, 10.375, 2.045], [5.765, 1.798, 9.503], [6.884, 0.47, 5.183], [7.993, 8.162, 2.822], [2.251, 7.446, 2.294], [9.0, 9.444, 5.211], [8.821, 6.402, 6.485], [6.52, 10.001, 9.673], [8.354, 5.303, 4.26], [9.955, 3.687, 2.854], [8.83, 10.196, 0.068], [2.559, 6.221, 10.201], [1.741, 4.817, 1.964], [10.757, 7.582, 4.927], [5.275, 5.156, 5.675], [7.023, 4.26, 10.084], [2.357, 2.158, 0.916], [10.604, 5.253, 0.096], [5.072, 8.199, 7.383], [3.596, 0.507, 9.417], [10.382, 0.801, 5.156], [5.714, 2.362, 6.96]], "Si": [[10.725, 3.665, 8.416], [5.686, 6.669, 9.831], [8.519, 4.43, 2.9]]}}, "structure_relaxed_by_dft": {"cubic_cell_side_angstrom": 10.793, "positions_angstrom": {"Hf": [[3.381, 8.796, 3.206], [6.033, 9.515, 6.019], [9.831, 1.0, 9.982], [1.351, 0.465, 1.694], [4.349, 5.864, 4.153], [8.28, 8.981, 9.14], [0.715, 9.18, 9.171], [8.587, 0.571, 6.268], [6.901, 0.512, 0.343], [4.015, 1.615, 7.573], [6.37, 7.926, 1.537], [0.245, 9.654, 4.985], [3.293, 3.281, 2.627], [9.098, 4.28, 6.147], [6.221, 4.003, 1.184], [2.956, 5.274, 8.537], [7.127, 2.885, 8.571], [8.608, 7.488, 4.688], [9.645, 8.58, 1.589], [4.537, 9.518, 9.008], [3.989, 2.194, 10.503], [1.262, 6.506, 0.771]], "Lu": [[8.641, 5.752, 10.222], [1.166, 2.84, 5.199], [6.173, 3.205, 5.028], [0.17, 6.727, 7.043], [0.405, 3.454, 1.043], [2.933, 8.547, 6.515], [5.653, 0.468, 3.177], [6.479, 6.306, 6.99], [1.15, 6.108, 3.816], [9.206, 1.516, 3.181]], "O": [[0.973, 4.843, 8.248], [2.398, 6.575, 7.153], [0.795, 8.979, 6.928], [7.24, 4.249, 6.954], [0.861, 10.767, 10.489], [5.96, 6.074, 0.542], [4.549, 2.191, 3.836], [10.416, 6.916, 2.33], [5.785, 9.786, 1.467], [7.094, 7.035, 9.005], [10.302, 1.489, 1.266], [9.901, 10.305, 8.547], [1.547, 2.044, 3.185], [4.456, 10.463, 7.07], [4.967, 5.72, 8.689], [3.445, 3.242, 8.838], [4.877, 9.625, 4.37], [8.134, 1.989, 10.5], [9.244, 4.394, 8.438], [2.613, 2.024, 6.358], [4.998, 7.385, 2.883], [6.713, 7.705, 5.347], [0.165, 4.94, 5.421], [9.939, 7.677, 8.786], [0.191, 2.682, 9.651], [2.646, 8.861, 8.775], [7.604, 9.767, 7.323], [2.77, 4.484, 4.236], [7.404, 3.185, 2.869], [10.721, 10.008, 2.772], [4.217, 3.926, 0.735], [8.074, 5.162, 1.539], [2.985, 7.238, 4.702], [8.191, 7.805, 0.289], [4.969, 8.0, 10.334], [8.537, 1.582, 8.014], [8.432, 2.561, 5.226], [2.185, 9.652, 4.642], [0.358, 8.266, 0.191], [5.16, 4.532, 2.919], [10.579, 2.913, 6.951], [7.656, 0.516, 2.285], [5.513, 1.835, 1.212], [3.09, 10.395, 2.044], [5.739, 1.761, 9.474], [6.872, 0.474, 5.149], [7.973, 8.134, 2.826], [2.231, 7.466, 2.258], [8.971, 9.44, 5.212], [8.786, 6.4, 6.483], [6.494, 9.959, 9.638], [8.312, 5.289, 4.261], [9.958, 3.685, 2.885], [8.797, 10.172, 0.057], [2.574, 6.213, 10.148], [1.767, 4.816, 1.947], [10.715, 7.58, 4.905], [5.233, 5.129, 5.68], [6.983, 4.256, 10.044], [2.335, 2.16, 0.899], [10.601, 5.243, 0.068], [5.068, 8.178, 7.378], [3.579, 0.5, 9.389], [10.379, 0.812, 5.157], [5.728, 2.326, 6.947]], "Si": [[10.708, 3.652, 8.398], [5.663, 6.629, 9.825], [8.516, 4.423, 2.896]]}}, "run_times": ["melt and quench on the learned potential PET-MAD-S 1.6 (with VASP's single points, to correct its pressure), 6 runs (97 to 100 atoms): 8,935 to 11,709 s each on 4 vCPUs (AMD EPYC).", "r²SCAN+rVV10 relaxation in VASP, 6 runs (97 to 100 atoms): 1,129 to 4,322 s each on 16 vCPUs (AMD EPYC).", "r²SCAN response to a field in VASP, 4 runs (97 to 100 atoms): 2,068 to 3,582 s each on 16 vCPUs (AMD EPYC).", "r²SCAN+rVV10 force constants in VASP, 4 runs (97 to 100 atoms): 780 to 1,662 s each on 16 vCPUs (AMD EPYC).", "r²SCAN+rVV10 elastic constants in VASP, 6 runs (97 to 100 atoms): 1,964 to 4,833 s each on 16 vCPUs (AMD EPYC).", "HSE06 levels in VASP, 4 runs (97 to 100 atoms): 347 to 593 s each on 16 vCPUs (AMD EPYC, Intel Xeon).", "r²SCAN optical spectrum in VASP, 4 runs (97 to 100 atoms): 1,273 to 1,512 s each on 16 vCPUs (AMD EPYC)."]}